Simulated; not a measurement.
{"formula": "Ba2GaBiSb", "space_group": "Pmmn", "property": "optical response and colour of a metal", "method": {"name": "r²SCAN+rVV10", "program": "dft", "known_error": "In our tests on 21 metals, its reflectance near 633 nm missed the measured one by 4 percentage points in the median, but by 19 to 28 in copper, TiN and AuAl₂, and in an earlier test by 38 in VN."}, "notes": ["The spectrum is that of independent particles, without local fields or spin–orbit coupling. The free electrons' damping isn't calculated, but taken as 0.1 eV. The transitions between bands are smeared by 0.1 eV, and their lifetimes, which would smooth peaks and dips, are left out.", "A reflectance is a flat surface's at normal incidence, and the colour is that of its mirror reflection in daylight. They and ε are means over polarisations. The film is free-standing and has that mean ε, and the sunlight is AM1.5G. The sphere is far smaller than the wavelength, and a value for a range is a mean over photon energy. The dip is the lowest clear local minimum from 390 to 750 nm, and its place is only rough.", "The lowest plasmon is taken as the first energy at which ε₁ rises through zero with an ε₂ under 2, or under 5 if that zero is sharp. The strongest peak of energy loss can lie far higher. Over 8 eV ε₁ often grazes zero, so the plasmon can be many eV wide, and another zero could have counted. Its energy hasn't been tested against measurement."], "values": {"unscreened_plasma_energy_of_free_electrons_eV": 3.12, "least_unscreened_plasma_energy_over_polarisations_eV": 0.97, "polarisation_of_plasmon_and_onset": "along a", "lowest_plasmon_eV": 10.14, "interband_onset_eV": null, "reflectance_percent": {"450 nm": 34, "550 nm": 34, "633 nm": 37, "650 nm": 37}, "permittivity_at_633_nm": {"ε1": 6.7, "ε2": 10}, "dip_in_reflectance": {"wavelength_nm": 400, "reflectance_percent": 33}, "interband_ε2": {"0.5 eV": 2.7, "0.75 eV": 1.5, "1 eV": 2.5, "1.25 eV": 4.4, "1.5 eV": 8.1, "2 eV": 10, "3 eV": 8.8, "5 eV": 7.9}, "colour_CIELAB": {"L*": 66, "a*": 2, "b*": 1, "C*": 2}, "sunlight_absorbed_by_an_opaque_piece_percent": 61, "daylight_through_a_10_nm_film_percent": 43, "width_of_hyperbolic_range_eV": 0.72, "absorption_of_a_small_sphere_in_water_um2_per_um3": {"400 to 700 nm": 15, "700 to 1350 nm": 6.5}, "mean_interband_ε2_from_800_to_2500_nm": 3.7}, "structure": {"origin_choice": 2, "cell": {"a": 5.051, "b": 9.007, "c": 8.312}, "sites": [["Ba", "4e", 0.25, 0.0017, 0.2318], ["Ga", "2a", 0.25, 0.25, 0.5779], ["Bi", "2b", 0.25, 0.75, 0.5734], ["Sb", "2a", 0.25, 0.25, 0.8942]], "relaxed_in": "r²SCAN+rVV10", "starting_structure": "a calculated one from the Alexandria database"}, "ground_state": {"method": "r²SCAN+rVV10", "program": "dft", "energy_above_hull_meV_per_atom": 66, "magnetic_order": "none"}, "notes_on_the_results": {"notes": ["The free electrons' plasma energy is 3.12 eV (4.9 along a, 2.1 along b and 1.0 along c). The plasmon is given for light polarised along a, where the crystal conducts best. That polarisation's ε₁ first rises through zero at 1.25 eV, but with an ε₂ of 8.1 that is too damped to count as a plasmon. The lowest zero that is sharp, or has little loss, is the plasmon at 10.14 eV. By axis, the lowest plasmons are: none under 8 eV (a zero at 1.25 eV is too damped) along a, 0.66 eV along b and none under 8 eV (a zero at 0.26 eV is too damped) along c.", "Up to 8 eV, the mean ε₂ of the transitions between bands has local peaks of 10 at 2.0 eV and 10 at 3.4 eV. For light polarised along a, the ε₂ of the transitions between bands is already over 1 at 0.3 eV, the lowest energy that is looked at, so no onset is given. A clear window, in which it stays under 1 just above the plasmon, is looked for only where the plasmon lies under 5 eV.", "At 633 nm, by axis, ε is 1.7 + 8.8i along a, 6.2 + 7.7i along b and 12 + 15i along c. Depending on the polarisation, it reflects 37% along a, 31% along b and 44% along c, a contrast of 12 points by the unrounded values.", "The absorption of a small sphere of it in water has no strong, clear peak between 0.5 and 5 eV, but rises to 61 μm² per μm³ by 5 eV. The sphere's plasmon needs ε₁ near −3.5 and a small ε₂.", "From 0.36 eV to 1.08 eV the crystal is hyperbolic: ε₁ is negative for one polarisation and positive for another, and in both larger in size than ε₂. The loss matters least at 0.64 eV, where ε is −46 + 12i along a, −0.64 + 2.4i along b and 10 + 1.9i along c. Its lower end is set by the positive ε₁, and just beyond it ε is 5.0 + 5.1i along c. Its upper end is set by the negative ε₁, and just beyond it ε is −6.2 + 6.3i along a.", "The remaining notes are on the crystal's structure and ground state.", "The crystal's relaxation began in space group P2_1/m with 10 atoms in the primitive cell, and ended within 0.03 Å of the higher symmetry of space group Pmmn."]}, "run_times": {"this_property": ["r²SCAN+rVV10 single point with independent-particle optics (10 atoms, 168 k-points, 84-point k-mesh for the optics, 184 bands, k·p interpolation between the k-points): 43 s on 16 vCPUs (AMD EPYC)."]}}